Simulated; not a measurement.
{"formula": "HfCoRhIn", "space_group": "F-43m", "property": "orbital make-up of the electronic states", "method": {"name": "r²SCAN, with Löwdin's projections of the states", "program": "our DFT code", "known_error": "In our tests on 61 crystals, our DFT code and VASP agreed within 0.05 eV on a centre and 1 point on a share nine times in ten, but another choice of orbitals often changes a share by 10 to 60% of itself, and typically moves a centre by 0.1 eV, or by 0.3 for an early metal's d and 0.7 for a metal's p."}, "notes": ["Our DFT code projects the states on free atoms' orbitals, made orthogonal by Löwdin's method, and our own script averages over energy, so counts and shares are approximate.", "A shell's centre is the mean energy of the middle 80% of its filled states, over all its element's atoms, and its marks are the means around their 10% and 90% points. Its count includes its share of the bonds, so a formally empty shell has one too.", "Energies are from the Fermi level, and states are counted down to −12 eV, or −17 for Hf 5d, In 5s and In 5p. A shell may have gaps between its marks, so its centre is a mean and needn't be a level. Weight in a distant band can pull a mark far out, and the centre too.", "Densities of states are of both spins, and are converged to about 5%, except beside narrow peaks and in dips. Those at the Fermi level are averaged over about 0.1 eV, so beside a steep edge they take in its tail.", "The rest of the states lies in shells that aren't named, such as most elements' outer s, or in no orbital, as between the atoms. Most metals' empty p shells aren't projected on, so their neighbours' counts and shares take in part of that weight.", "These states are calculated without spin–orbit coupling, which would split Hf 5d and In 5p.", "The remaining notes are on the crystal's structure and ground state.", "r²SCAN can give a metal moments that are too large, or that the real one lacks, and can choose the wrong order."], "values": {"filled_shells": {"Hf 5d": {"electrons_per_atom": 3.0, "centre_eV": -2.74, "lower_mark_eV": -5.8, "upper_mark_eV": -0.7}, "Co 3d": {"electrons_per_atom": 7.8, "centre_eV": -2.17, "lower_mark_eV": -3.7, "upper_mark_eV": -1.0}, "Rh 4d": {"electrons_per_atom": 8.3, "centre_eV": -2.88, "lower_mark_eV": -4.4, "upper_mark_eV": -1.4}, "In 5s": {"electrons_per_atom": 1.1, "centre_eV": -6.82, "lower_mark_eV": -8.4, "upper_mark_eV": -2.6}, "In 5p": {"electrons_per_atom": 2.5, "centre_eV": -3.32, "lower_mark_eV": -5.7, "upper_mark_eV": -0.8}}, "states_at_the_fermi_level_per_eV_per_atom": 0.29, "mean_states_per_eV_per_atom_in_ranges_from_the_fermi_level": {"−1.5 to 0 eV": 0.82, "−0.3 to 0 eV": 0.3, "0 to 0.3 eV": 0.31, "0 to 1.5 eV": 0.47}, "shares_at_the_fermi_level_percent": {"Hf 5d": 32, "Rh 4d": 23, "Co 3d": 18, "In 5p": 17, "In 5s": 1, "the rest": 9}, "states_at_the_fermi_level_per_eV_per_atom_of_its_element": {"Hf 5d": 0.38, "Co 3d": 0.22, "Rh 4d": 0.27, "In 5s": 0.016, "In 5p": 0.19}}, "structure": {"cell": {"a": 6.36}, "sites": [["Hf", "4a", 0, 0, 0], ["Co", "4c", 0.25, 0.25, 0.25], ["Rh", "4d", 0.75, 0.75, 0.75], ["In", "4b", 0.5, 0.5, 0.5]], "relaxed_in": "r²SCAN", "starting_structure": "a calculated one from the Alexandria database"}, "ground_state": {"method": "r²SCAN", "program": "our DFT code", "energy_above_hull_meV_per_atom": 0, "magnetic_order": "antiferromagnetic"}, "notes_on_the_results": {"notes": ["Within 1.5 eV of the Fermi level the density of states, per eV and atom and averaged over about 0.1 eV, is highest (1.87) at −1.45 eV. Within 1.5 eV of the Fermi level it is lowest (0.29) at +0.05 eV."]}, "run_times": {"this_property": ["Our DFT code, r²SCAN single point with density of states (8 atoms, 384 k-points, 2,475-point k-mesh for the density of states, spin-polarised): 45 s on 16 vCPUs (AMD EPYC)."]}}